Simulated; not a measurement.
{"formula": "Ta8VGa2", "space_group": "C2/m", "property": "electric field gradients and quadrupole couplings", "method": {"name": "r²SCAN", "program": "dft", "known_error": "In our tests on 74 crystals, 83 quadrupole couplings of various elements lay typically 10% from the measured ones, and within 25% four times in five, though small ones can be far off."}, "notes": ["The gradients are for atoms at rest. Vzz is the tensor's principal value of largest size. A coupling is the size of eQVzz/h, for the isotope's tabulated quadrupole moment Q (Stone, IAEA, INDC(NDS)-0833, 2021). A site's number counts its element's sites in the structure's order.", "Spin–orbit coupling is left out, which can move the gradients at and beside Ta. In our tests it moved some heavy elements' by next to nothing, and Bi's in Bi₂Se₃ by over half."], "caution": "Some of these results are doubtful; see the notes after them.", "values": {"sites": {"Ta1": {"Vzz_1e21_V_per_m2": -14.7, "asymmetry": 0.91, "isotope": "181Ta", "quadrupole_coupling_size_MHz": 1130, "highest_NQR_line_MHz": 221}, "Ta2": {"Vzz_1e21_V_per_m2": -15.7, "asymmetry": 0.02, "isotope": "181Ta", "quadrupole_coupling_size_MHz": 1200, "highest_NQR_line_MHz": 257}, "Ta3": {"Vzz_1e21_V_per_m2": -12.4, "asymmetry": 0.5, "isotope": "181Ta", "quadrupole_coupling_size_MHz": 950, "highest_NQR_line_MHz": 198}, "Ta4": {"Vzz_1e21_V_per_m2": 9.59, "asymmetry": 0.19, "isotope": "181Ta", "quadrupole_coupling_size_MHz": 735, "highest_NQR_line_MHz": 157}, "V": {"Vzz_1e21_V_per_m2": 5.15, "asymmetry": 0.32, "isotope": "51V", "quadrupole_coupling_size_MHz": 6.48, "highest_NQR_line_MHz": 1.37}, "Ga": {"Vzz_1e21_V_per_m2": 1.0, "asymmetry": 0.6, "Vzz_axis": "at 89° to its shortest bond (to Ta)", "isotope": "69Ga", "quadrupole_coupling_size_MHz": 4.13, "highest_NQR_line_MHz": 2.19}}}, "structure": {"cell": {"a": 13.326, "b": 4.644, "c": 7.175, "beta": 122.13}, "sites": [["Ta", "4i", 0.0953, 0, 0.4387], ["Ta", "4i", 0.1754, 0, 0.8938], ["Ta", "4i", 0.3635, 0, 0.8114], ["Ta", "4i", 0.4587, 0, 0.2717], ["V", "2a", 0, 0, 0], ["Ga", "4i", 0.2775, 0, 0.3422]], "relaxed_in": "r²SCAN", "starting_structure": "a calculated one from the Alexandria database"}, "ground_state": {"method": "r²SCAN", "program": "dft", "energy_above_hull_meV_per_atom": 102, "magnetic_order": "none"}, "notes_on_the_results": {"notes": ["By Löwdin's projections, Ga's p orbital along the axis of Vzz holds 0.90 electrons, and the two across it 0.92 each on average. These counts move charge from anions to cations, so they compare only between sites with like neighbours, and to about 0.03 electron. In our tests an imbalance of under 0.2 electron followed the gradient poorly.", "At Ta1, Ta2, Ta3, Ta4 and V, a coarser mesh of k-points may change the gradient by up to a quarter, or by 0.04 × 10²¹ V/m² where it is small.", "Where the asymmetry is near 1, Vzz's sign and axis say little."]}, "run_times": {"this_property": ["r²SCAN single point with electric field gradients, 2 runs (11 atoms): 9 s (525 k-points) and 65 s (1,080 k-points) on 16 vCPUs.", "r²SCAN single point (11 atoms, 525 k-points): 15 s on 16 vCPUs (AMD EPYC).", "Together these used 24 vCPU-minutes."]}}